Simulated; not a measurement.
{"formula": "Ag4AuTe5", "space_group": "I4/m", "property": "plasma frequency and Fermi velocity", "method": {"name": "r²SCAN+rVV10", "program": "The DFT code and BoltzTraP2 26.3.1", "known_error": "In our tests on 28 metals, its plasma frequencies missed the measured ones by 13% in the median and were mostly too high, most of all in the magnets Fe and FeSn, at 1.7 and 2.6 times the measured."}, "notes": ["BoltzTraP2 interpolated the bands from 914 irreducible k-points. The sums over the Fermi surface are at 300 K, without spin–orbit coupling. The plasma frequency is Drude's, unscreened. All electrons are taken to have one mean free path λ, which isn't calculated. Correlations that make electrons heavier are left out."], "values": {"plasma_frequency_eV": 5.26, "rms_fermi_velocity_1e5_m_per_s": 7.25, "resistivity_times_mean_free_path_1e-16_ohm_m2": 13.5, "lowest_plasma_frequency_eV": 4.5, "highest_plasma_frequency_eV": 6.53, "resistivity_times_mean_free_path_along_best_axis_1e-16_ohm_m2": 9.42, "resistivity_times_mean_free_path_along_worst_axis_1e-16_ohm_m2": 17.1}, "structure": {"cell": {"a": 9.161, "c": 5.782}, "sites": [["Ag", "8h", 0.2026, 0.3998, 0], ["Au", "2a", 0, 0, 0], ["Te", "2b", 0, 0, 0.5], ["Te", "8h", 0.0889, 0.7081, 0]], "relaxed_in": "r²SCAN+rVV10", "starting_structure": "a calculated one from the Alexandria database"}, "ground_state": {"method": "r²SCAN+rVV10", "program": "dft", "energy_above_hull_meV_per_atom": 48, "magnetic_order": "none"}, "notes_on_the_results": {"notes": ["The plasma frequency is 4.50 eV in the ab plane and 6.53 along c, with a root mean square of 5.26. On their own k-mesh, these sums have 0.49 states per eV and atom at the Fermi level.", "The resistivity times λ is 17.1 × 10⁻¹⁶ Ω m² in the ab plane and 9.42 along c, with a harmonic mean of 13.5."]}, "run_times": {"this_property": ["r²SCAN+rVV10 single point with band energies, 7 runs (10 atoms, 180 k-points): from 11 s (bands at 125 k-points) to 42 s (bands at 320 k-points) on 16 vCPUs, summing to 2.8 min.", "BoltzTraP2, band interpolation and Boltzmann transport, 4 runs (10 atoms, 7 bands): from 6 s (125 irreducible k-points) to 13 s (914 irreducible k-points) on 4 vCPUs (AMD EPYC), summing to 37 s.", "Together these used 47 vCPU-minutes."]}}